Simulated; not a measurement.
{"formula": "Si2Te3S", "space_group": "Cm", "property": "a calculation that gave no result", "of": {"calculation": "a switching path"}, "method": {"name": "a switching path, for the crystal as relaxed in r²SCAN+rVV10", "program": "The DFT code for the ground state"}, "notes": ["The remaining notes are on the crystal's structure and ground state.", "Without spin–orbit coupling, a narrow gap in r²SCAN+rVV10 of a compound of Sb, Te, Hg or Tl can be too wide as well as too narrow."], "structure": {"cell": {"a": 11.691, "b": 6.172, "c": 6.511, "beta": 122.79}, "sites": [["Si", "4b", 0, 0.2403, 0], ["Te", "2a", 0.1334, 0, 0.366], ["Te", "2a", 0.3617, 0, 0.0793], ["Te", "2a", 0.6264, 0, 0.8926], ["S", "2a", 0.894, 0, 0.717]], "relaxed_in": "r²SCAN+rVV10", "starting_structure": "a calculated one from the Open Quantum Materials Database"}, "ground_state": {"method": "r²SCAN+rVV10", "program": "dft", "energy_above_hull_meV_per_atom": 52, "magnetic_order": "none"}, "notes_on_the_results": {"notes": ["The polarisation would be the change from a reference, a non-polar structure halfway to the reversed crystal, and each one that DFT was given couldn't be relaxed, or changed too far as it relaxed. The search found only far references, which take a large shear, or a shift of over 1.2 Å for some atom or 0.56 Å as a root mean square. A real crystal may well not switch by so long a route. Of three far references that were found, DFT was given only the nearest two."]}, "run_times": {"this_calculation": ["The learned potential PET-OMat, screening of polarisation-switching paths (6 atoms, 3 paths): 13 s on 4 vCPUs (AMD EPYC).", "r²SCAN+rVV10 relaxation, 7 runs (6 atoms): from 12 s (294 k-points, 12 steps) to 27 s (648 k-points, 9 steps) on 16 vCPUs (AMD EPYC), summing to 2.2 min.", "Together these used 36 vCPU-minutes."]}}